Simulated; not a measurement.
{"formula": "Ca2RhO3", "space_group": "Immm", "property": "orbital make-up of the electronic states", "method": {"name": "r²SCAN, with Löwdin's projections of the states", "program": "our DFT code", "known_error": "In our tests on 61 crystals, our DFT code and VASP agreed within 0.05 eV on a centre and 1 point on a share nine times in ten, but another choice of orbitals often changes a share by 10 to 60% of itself, and typically moves a centre by 0.1 eV, or by 0.3 for an early metal's d and 0.7 for a metal's p."}, "notes": ["Our DFT code projects the states on free atoms' orbitals, made orthogonal by Löwdin's method, and our own script averages over energy, so counts and shares are approximate.", "A shell's centre is the mean energy of the middle 80% of its filled states, over all its element's atoms, and its marks are the means around their 10% and 90% points. Its count includes its share of the bonds, so a formally empty shell has one too.", "What a shell has below the lowest energy that is counted, as in the 2s bands of N, O and F, is left out, so its count can be short.", "Energies are from the Fermi level, and states are counted down to −12 eV. A shell may have gaps between its marks, so its centre is a mean and needn't be a level. Weight in a distant band can pull a mark far out, and the centre too.", "Densities of states are of both spins, and are converged to about 5%, except beside narrow peaks and in dips. Those at the Fermi level are averaged over about 0.1 eV, so beside a steep edge they take in its tail.", "The rest of the states lies in shells that aren't named, such as most elements' outer s, or in no orbital, as between the atoms. Most metals' empty p shells aren't projected on, so their neighbours' counts and shares take in part of that weight.", "The empty d shell of Ca is projected on for the shares, and not for the counts.", "The d shell of Ca is wide enough to take in part of the neighbours' states, so its weight at the Fermi level can be too high.", "The remaining notes are on the crystal's structure and ground state.", "Without a U, r²SCAN can turn an insulating oxide or halide with moments into a metal.", "r²SCAN can give a metal moments that are too large, or that the real one lacks, and can choose the wrong order."], "caution": "The crystal's structure or ground state is in some doubt; see the notes after the results.", "structure": {"cell": {"a": 3.267, "b": 3.808, "c": 12.477}, "sites": [["Ca", "4i", 0, 0, 0.3481], ["Rh", "2a", 0, 0, 0], ["O", "2d", 0.5, 0, 0.5], ["O", "4i", 0, 0, 0.1658]], "relaxed_in": "r²SCAN", "starting_structure": "a calculated one from the Alexandria database"}, "values": {"filled_shells": {"Rh 4d": {"electrons_per_atom": 7.6, "centre_eV": -2.64, "lower_mark_eV": -6.3, "upper_mark_eV": -0.5}, "O 2p": {"electrons_per_atom": 5.2, "centre_eV": -3.99, "lower_mark_eV": -6.4, "upper_mark_eV": -1.7}}, "states_at_the_fermi_level_per_eV_per_atom": 0.17, "mean_states_per_eV_per_atom_in_ranges_from_the_fermi_level": {"−1.5 to 0 eV": 0.55, "−0.3 to 0 eV": 0.26, "0 to 0.3 eV": 0.16, "0 to 1.5 eV": 0.13}, "shares_at_the_fermi_level_percent": {"Rh 4d": 70, "O 2p": 22, "Ca 3d": 4, "the rest": 4}, "states_at_the_fermi_level_per_eV_per_atom_of_its_element": {"Ca 3d": 0.019, "Rh 4d": 0.69, "O 2p": 0.074}}, "ground_state": {"method": "r²SCAN", "program": "our DFT code", "energy_above_hull_meV_per_atom": 89, "magnetic_order": "ferromagnetic", "kind_of_order_is_decided_in_this_method": false}, "notes_on_the_results": {"notes": ["Within 1.5 eV of the Fermi level the density of states, per eV and atom and averaged over about 0.1 eV, is highest (0.76) at −0.75 eV. It stays above half of that from −1.48 to −0.28 eV. Within 1.5 eV of the Fermi level it is lowest (0.027) at +1.10 eV.", "The remaining notes are on the crystal's structure and ground state.", "The magnetic order is undecided, since the lowest states are too close to rank with confidence.", "The ground state leaves out spin–orbit coupling, which is strong on Rh, and can change or remove the moments, and with them the order and any gap."]}, "run_times": {"this_property": ["Our DFT code, r²SCAN single point with density of states, 2 runs (6 atoms, 11×11×11 k-mesh, 21×21×21 k-mesh for the density of states, spin-polarised): 42 to 48 s each on 16 vCPUs (AMD EPYC).", "Of these, the runs added for the analysis of the shells (methods run: r²SCAN) used 11 vCPU-minutes.", "Of these, the runs added for the analysis of the Fermi level (methods run: r²SCAN) used 13 vCPU-minutes.", "A calculation may also rest on runs that weren't added for it."]}}